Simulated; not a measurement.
{"formula": "FeCo6Si3", "space_group": "P2_1/m", "property": "electric field gradients and quadrupole couplings", "method": {"name": "r²SCAN", "program": "dft", "known_error": "In our tests on 74 crystals, none a known magnet or with a U, 83 quadrupole couplings lay typically 10% from the measured ones, but small ones can be far off, and in four salts with nearly degenerate d orbitals Fe's Mössbauer splittings were mostly 1.6 to 3 times too large."}, "notes": ["The gradients are for atoms at rest. Vzz is the tensor's principal value of largest size. A coupling is the size of eQVzz/h, for the isotope's tabulated quadrupole moment Q (Stone, IAEA, INDC(NDS)-0833, 2021). A site's number counts its element's sites in the structure's order.", "The gradients are those of the magnetic state, whose order, uneven filling of the orbitals or slight distortion can give a site a gradient or an asymmetry that the structure's symmetry forbids. Where it makes a site's atoms differ, the largest is given. An NQR line leaves out the hyperfine field of that order, which would split it.", "The remaining notes are on the crystal's structure and ground state.", "r²SCAN puts the magnetic metals Cr, Fe and Co too low in energy beside many of their compounds, so one that has been made can seem unstable, most of all where that element is among its competing phases.", "r²SCAN can give a metal moments that are too large, or that the real one lacks, and can choose the wrong order."], "caution": "Some of these results are doubtful; see the notes after them.", "structure": {"cell": {"a": 6.825, "b": 3.912, "c": 8.323, "beta": 105.88}, "sites": [["Fe", "2e", 0.0523, 0.25, 0.3958], ["Co", "2e", 0.1611, 0.25, 0.7043], ["Co", "2e", 0.3628, 0.25, 0.3024], ["Co", "2e", 0.5425, 0.25, 0.9034], ["Co", "2e", 0.7422, 0.25, 0.4933], ["Co", "2e", 0.8496, 0.25, 0.7952], ["Co", "2e", 0.9413, 0.25, 0.0964], ["Si", "2e", 0.2436, 0.25, 0.0077], ["Si", "2e", 0.4549, 0.25, 0.6039], ["Si", "2e", 0.6514, 0.25, 0.1975]], "relaxed_in": "r²SCAN", "starting_structure": "a calculated one from the Alexandria database"}, "values": {"sites": {"Fe": {"Vzz_1e21_V_per_m2": 2.7, "asymmetry": 0.11}, "Co1": {"Vzz_1e21_V_per_m2": -1.49, "asymmetry": 0.31, "Vzz_axis": "at 62° to its shortest bond (to Si)", "isotope": "59Co", "quadrupole_coupling_size_MHz": 15.2, "highest_NQR_line_MHz": 3.22}, "Co2": {"Vzz_1e21_V_per_m2": 1.69, "asymmetry": 0.65, "Vzz_axis": "at 82° to its shortest bond (to Si)", "isotope": "59Co", "quadrupole_coupling_size_MHz": 17.2, "highest_NQR_line_MHz": 3.52}, "Co3": {"Vzz_1e21_V_per_m2": -1.1, "asymmetry": 0.7, "Vzz_axis": "along a", "isotope": "59Co", "quadrupole_coupling_size_MHz": 11.2, "highest_NQR_line_MHz": 2.27}, "Co4": {"Vzz_1e21_V_per_m2": -1.92, "asymmetry": 0.1, "Vzz_axis": "at 41° to its shortest bond (to Si)", "isotope": "59Co", "quadrupole_coupling_size_MHz": 19.5, "highest_NQR_line_MHz": 4.17}, "Co5": {"Vzz_1e21_V_per_m2": -1.93, "asymmetry": 0.41, "Vzz_axis": "towards a neighbouring Co", "isotope": "59Co", "quadrupole_coupling_size_MHz": 19.6, "highest_NQR_line_MHz": 4.13}, "Co6": {"Vzz_1e21_V_per_m2": 1.45, "asymmetry": 0.33, "Vzz_axis": "along a", "isotope": "59Co", "quadrupole_coupling_size_MHz": 14.7, "highest_NQR_line_MHz": 3.12}, "Si1": {"Vzz_1e21_V_per_m2": 0.52, "asymmetry": 0.65}, "Si2": {"Vzz_1e21_V_per_m2": -1.61, "asymmetry": 0.58}, "Si3": {"Vzz_1e21_V_per_m2": -0.82, "asymmetry": 0.03}}}, "ground_state": {"method": "r²SCAN", "program": "dft", "energy_above_hull_meV_per_atom": 75, "magnetic_order": "ferromagnetic"}, "notes_on_the_results": {"notes": ["By Löwdin's projections, Co2's d orbitals hold 7.99 electrons, and dxy + dx²−y² − (dxz + dyz)/2 − dz² is +0.02, with z along the axis of Vzz; Co4's d orbitals hold 7.94 electrons, and dxy + dx²−y² − (dxz + dyz)/2 − dz² is −0.05, with z along the axis of Vzz; Co5's d orbitals hold 7.76 electrons, and dxy + dx²−y² − (dxz + dyz)/2 − dz² is −0.06, with z along the axis of Vzz. These counts move charge from anions to cations, so they compare only between sites with like neighbours, and to about 0.03 electron. A positive imbalance makes Vzz more positive, but uneven p orbitals, which aren't counted, often outweigh it.", "At Fe, Si1, Si2 and Si3, a coarser mesh of k-points may change the gradient by up to a quarter, or by 0.04 × 10²¹ V/m² where it is small."]}, "run_times": {"this_property": ["r²SCAN single point with electric field gradients, 2 runs (20 atoms, spin-polarised): 2.4 min (420 k-points) and 4.2 min (880 k-points) on 16 vCPUs (AMD EPYC).", "r²SCAN single point (20 atoms, 420 k-points, spin-polarised): 2.6 min on 16 vCPUs (AMD EPYC).", "Together these used 2.5 vCPU-hours."]}}